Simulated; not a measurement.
{"film": "amorphous Ga₂O₃", "defect": "an oxygen vacancy", "method": "Plane-wave PAW DFT in VASP 6.6.1, with the potentials In_d, Ga_d_GW, Zn, O and H, at 450 eV, in a periodic amorphous cell of about 72 metal atoms, made self-consistent at the one k-point (¼, ¼, ¼). Each run begins with a rough one in PBEsol, which in a charged cell gives a BRMIX warning, as it starts from neutral atoms. Every run is a single point at a structure that r²SCAN relaxed in our DFT code, in a cell that a learned potential had quenched. A defect's structure is a minimum from a search about one site. It needn't be the lowest there, nor its charge the stable one. The cell has one defect for about 100 O, and a uniform background cancels any charge. Its O are matched to the perfect film's by the least movement, which also names any vacant site, and a distance from the defect is from the nearest of that site and its H. The O K edge is the absorption of X-rays by one O's 1s electron, in the dipole approximation, as the mean of three polarisations. The cell is made self-consistent, without spin, with a whole 1s electron or half of one taken from that O and from the cell, in the meta-GGA r²SCAN or LAK. With that density held, the empty levels are found at four special k-points. A line's energy is its level, plus the cost in total energy of the whole hole in the same functional, plus one constant for each method, which puts crystalline ZnO's highest peak at 537.6 eV, the median of seven published spectra, which span 1.1 eV. Lines are Gaussians, 1 eV wide at half height, and there are no vibrations or excitations of a second electron. Everything is for 528 to 548 eV. The edge is where the cross-section first reaches 0.25 Mb, the mean energy is weighted by it, and a peak is a maximum that stands out by 3% of the highest. An initial-state shift is the depth of r²SCAN's 1s level with no hole, less the mean in the perfect cell. For that, the levels of the half of the atoms that lie furthest from the defect are aligned with the perfect cell's. The O is the hydroxyl's, or at a vacancy the one within 4 Å whose level the vacancy changes most, up or down. It's compared with the O at the same site of the perfect film. A film's spectrum would be the mean over all its O. In, Ga and Zn count as bonded to O within 2.65, 2.35 and 2.5 Å, and to H within 2.45, 2.2 and 2.25, and H to O within 1.3.", "film's_making": "The film is modelled by 8 cubic, periodic and stoichiometric cells of 180 atoms, with no surface and no hydrogen of their own. A learned potential cooled each from a melt, at 10 K/ps from 1,900 to 700 K, at no pressure. r²SCAN relaxed the cells to zero pressure, though a cube keeps a shear stress of about 1 GPa, and aged them: it put a vacancy (neutral, and +2) or a proton at each O, or a hydride beside each metal atom, relaxed, undid that and relaxed again, and kept any form that was over 0.04 eV lower with no O–O or metal–metal bond. A wider search can still find lower ones. A sputtered or ALD film isn't made so, and its structure may differ.", "known_errors": "At three sites in r²SCAN with a whole hole, a 3×3×3 mesh in place of the four k-points changed the cross-section by 1% on average, and moved the edge and peaks by at most 0.1 eV, though a faint peak can come or go. No larger cell was tried, and no second code has repeated a spectrum.", "lab_check": "Six measured peaks of crystalline β-Ga₂O₃, In₂O₃ and Mg(OH)₂ were compared with our nearest ones. On the scale that we had fixed beforehand, from the highest peaks of ZnO and MgO, r²SCAN's with a whole hole were 1.0 eV off on average, or 30% of the peaks' spacing, which misses our bar of 15%. That matched different peaks of MgO, so after seeing the spectra we set the scale here on ZnO alone. On it the miss is 0.5 eV (15%) with a whole hole in either functional, which is no fresh test. Half a hole does as well on the oxides, but gives no separate first peak in the hydroxide. The heights weren't checked, and we found no measured spectrum of a film like these or of a defect.", "series": "O K edges: oxygen vacancies in amorphous Ga₂O₃", "cell": {"name": "cell 4, site 93", "atoms_with_no_defect": "Ga72 O108", "side_Å": 12.82, "film's_density_g/cm³": 5.26}, "charge": "0", "metals_about_the_vacant_site_in_the_perfect_film": "Ga4", "atoms_within_4_Å_of_the_defect_or_described_below,_by_their_numbers_in_this_cell,_xyz_in_Å": "the vacant site: 0.00 0.00 0.00; Ga 41: 0.86 1.13 0.61; Ga 31: 0.85 -1.34 0.81; Ga 45: -1.98 1.00 -0.44; Ga 38: 0.18 -0.95 -2.08; O 94: -0.91 1.99 0.73; O 131: -1.45 -0.03 -1.91; O 113: 1.51 -1.66 -0.97; O 88: -0.84 -1.08 2.28; O 176: 1.08 0.80 -2.40; O 110: 1.31 1.05 2.46; O 139: -3.09 -0.09 0.51; O 79: 1.85 2.55 0.08; O 135: 0.01 -3.03 0.91; O 134: -0.92 -2.67 -1.85; Ga 10: -2.54 -0.38 2.27; O 125: 2.32 -1.66 1.95; Ga 16: -0.07 -3.81 -0.72; Ga 7: 2.87 0.39 -2.61; O 157: -2.76 2.46 -1.28; Ga 9: -1.45 -2.94 2.16; Ga 49: 2.12 -0.38 3.28", "O": "atom 131", "is": "the most changed O within 4 Å", "neighbours_(and_how_many_O_each_metal_has)": "Ga at 1.87 Å (4 O), Ga at 1.88 Å (5 O), Ga at 1.89 Å (4 O)", "from_the_defect_Å": 2.4, "in_the_perfect_film": "Ga at 1.84 Å (4 O), Ga at 1.89 Å (6 O), Ga at 1.90 Å (5 O)", "moved_from_there_Å": 0.21, "initial-state_shift_in_r²SCAN_eV": 0.46, "of_which_the_change_from_the_perfect_film_eV": 0.67, "absorption_in_the_perfect_film": {"cross-section_in_Mb_at_every_0.5_eV_from_528_eV": {"r²SCAN, whole hole": "0.00 0.00 0.00 0.00 0.00 0.00 0.00 0.01 0.03 0.10 0.26 0.54 0.85 0.93 1.02 1.19 1.05 0.79 0.72 0.80 0.82 0.73 0.67 0.71 0.70 0.66 0.61 0.53 0.52 0.56 0.61 0.62 0.52 0.42 0.39 0.36 0.34 0.33 0.34 0.37 0.38", "r²SCAN, half a hole": "0.00 0.00 0.00 0.00 0.00 0.00 0.01 0.02 0.06 0.12 0.23 0.41 0.55 0.65 0.91 1.19 1.15 0.90 0.83 0.90 0.92 0.89 0.91 0.92 0.88 0.82 0.72 0.66 0.67 0.69 0.75 0.79 0.69 0.56 0.49 0.44 0.41 0.40 0.44 0.47 0.47", "LAK, whole hole": "0.00 0.00 0.00 0.00 0.00 0.00 0.00 0.01 0.03 0.11 0.27 0.53 0.80 0.88 1.01 1.18 1.03 0.78 0.69 0.76 0.78 0.70 0.65 0.69 0.68 0.64 0.59 0.51 0.50 0.53 0.56 0.59 0.53 0.43 0.39 0.35 0.33 0.32 0.33 0.36 0.37"}, "peaks_in_eV_(and_Mb)": {"r²SCAN, whole hole": "535.5 (1.19), 537.8 (0.83), 539.7 (0.72), 543.3 (0.63)", "r²SCAN, half a hole": "535.7 (1.22), 539.4 (0.92), 543.4 (0.79)", "LAK, whole hole": "535.5 (1.18), 537.8 (0.79), 539.6 (0.70), 543.5 (0.59)"}, "edge_eV": {"r²SCAN, whole hole": 532.97, "r²SCAN, half a hole": 533.08, "LAK, whole hole": 532.96}, "mean_energy_eV": {"r²SCAN, whole hole": 539.23, "r²SCAN, half a hole": 539.74, "LAK, whole hole": 539.23}}, "absorption_with_the_defect": {"cross-section_in_Mb_at_every_0.5_eV_from_528_eV": {"r²SCAN, whole hole": "0.00 0.00 0.00 0.00 0.00 0.00 0.00 0.00 0.01 0.06 0.26 0.68 1.16 1.38 1.13 0.89 0.90 0.95 0.87 0.68 0.59 0.61 0.62 0.61 0.59 0.53 0.50 0.48 0.44 0.45 0.50 0.52 0.54 0.55 0.49 0.43 0.38 0.36 0.34 0.31 0.29", "r²SCAN, half a hole": "0.00 0.00 0.00 0.00 0.00 0.00 0.00 0.01 0.03 0.10 0.25 0.49 0.79 1.01 1.07 1.11 1.13 1.17 1.09 0.87 0.74 0.76 0.80 0.80 0.73 0.67 0.64 0.58 0.54 0.59 0.62 0.60 0.62 0.65 0.59 0.51 0.47 0.44 0.41 0.37 0.35", "LAK, whole hole": "0.00 0.00 0.00 0.00 0.00 0.00 0.00 0.00 0.01 0.07 0.28 0.69 1.14 1.33 1.09 0.88 0.88 0.92 0.85 0.66 0.56 0.59 0.59 0.59 0.59 0.53 0.49 0.47 0.43 0.43 0.47 0.50 0.52 0.53 0.49 0.42 0.37 0.35 0.33 0.30 0.28"}, "peaks_in_eV_(and_Mb)": {"r²SCAN, whole hole": "534.4 (1.38), 536.5 (0.95), 544.3 (0.55)", "r²SCAN, half a hole": "536.5 (1.17), 539.2 (0.81), 544.4 (0.65)", "LAK, whole hole": "534.4 (1.33), 536.5 (0.92), 544.4 (0.54)"}, "edge_eV": {"r²SCAN, whole hole": 532.98, "r²SCAN, half a hole": 532.99, "LAK, whole hole": 532.95}, "mean_energy_eV": {"r²SCAN, whole hole": 539.02, "r²SCAN, half a hole": 539.43, "LAK, whole hole": 539.01}}, "change_from_the_perfect_film_eV": {"edge": {"r²SCAN, whole hole": 0.01, "r²SCAN, half a hole": -0.09, "LAK, whole hole": -0.01}, "mean energy": {"r²SCAN, whole hole": -0.2, "r²SCAN, half a hole": -0.31, "LAK, whole hole": -0.22}}, "run_times": ["r²SCAN ground state, with core levels and field gradients, in VASP, 2 runs (179 to 180 atoms): 483 to 501 s each on 16 vCPUs (Intel Xeon).", "r²SCAN single point with a core hole, and its absorption at that density, in VASP, 2 runs (179 to 180 atoms): 1,906 to 2,177 s each on 16 vCPUs (AMD EPYC).", "r²SCAN single point with half a core hole, and its absorption at that density, in VASP, 2 runs (179 to 180 atoms): 1,632 to 1,866 s each on 16 vCPUs (AMD EPYC, Intel Xeon).", "LAK single point with a core hole, and its absorption at that density, in VASP, 2 runs (179 to 180 atoms): 2,782 to 2,849 s each on 16 vCPUs (AMD EPYC, Intel Xeon).", "LAK ground state, with core levels and field gradients, in VASP, 2 runs (179 to 180 atoms): 563 to 801 s each on 16 vCPUs (AMD EPYC, Intel Xeon)."]}